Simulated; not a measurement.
{"series": "Core levels of the products of the adsorption of chlorinating gases on bare monoclinic HfO₂(001)", "what_changes": "the gas", "about": "These values are gathered from the members' own records, and the series may have further members that aren't given here. A pair of members is compared in the methods that have both. The methods disagree on it if two put it in opposite orders, each by more than any stated margin, and it's otherwise too close to tell if one is within that margin. Signs are counted likewise. A percentage is null where the mean size is within the margin. Agreement between methods doesn't show that they're right.", "quantities": [{"quantity": "Cl 2p3/2 binding energy from the clean face's vacuum level, in eV", "methods_and_checks": ["Plane-wave PAW DFT in VASP 6.6.1, as the difference of total energies with and without a core hole, corrected on a surface for the hole's periodic images. Each functional takes the same structure, which r²SCAN+rVV10 in our DFT code relaxed, mostly from a learned potential's proposal. Each element's binding energies are tied to one measured line, so the functionals' agreement on their size shows little, and it's their changes between members that test them. The runs have a frozen core, and on our test molecules r²SCAN's 2p shifts of Al, Si, P and S were on average 6 to 7% larger than all-electron PySCF's, by up to 0.6 eV, and some metals' were off by as large a share or more. A small shift whose initial- and final-state parts nearly cancel can be off by a larger one. A member with unlike atoms of an element gives the sort that its note names. Unless the quantity names an element, that atom can be of another element from one member to the next, as the one that binds comes first. Outside metals each face has its own zero, its vacuum level, so a change of binding energy between faces includes that of their potentials, and spectra wouldn't show it as it stands. Members can differ in their site and coverage, and their own records have the known errors."], "members": [{"member": "HCl", "note": "2p3/2 of Cl, bonded to Hf of the surface; its sort is unchecked against measurements", "r²SCAN": 204.44, "HSE06": 204.45, "PBEsol": 204.46}, {"member": "Cl2", "note": "2p3/2 of Cl, bonded to Hf of the surface; its sort is unchecked against measurements", "r²SCAN": 204.07, "HSE06": 204.08, "PBEsol": 204.11}, {"member": "BCl3", "note": "2p3/2 of Cl, bonded to 2 Hf of the surface; its sort is unchecked against measurements", "r²SCAN": 204.18, "HSE06": 204.21, "PBEsol": 204.23}], "agreement": {"margin": 0.1, "all methods": {"on_each_member's_sign": {"agree": 3, "disagree": 0}, "on_each_pair's_order": {"agree": 3, "disagree": 0}}, "HSE06 against r²SCAN": {"on_each_member's_sign": {"agree": 3, "disagree": 0}, "on_each_pair's_order": {"agree": 3, "disagree": 0}, "mean_difference": 0.0167, "mean_absolute_difference_as_percent_of_the_mean_size": 0.0, "mean_absolute_difference_in_changes_between_members_as_percent_of_their_mean_size": 5.4}, "PBEsol against r²SCAN": {"on_each_member's_sign": {"agree": 3, "disagree": 0}, "on_each_pair's_order": {"agree": 3, "disagree": 0}, "mean_difference": 0.0367, "mean_absolute_difference_as_percent_of_the_mean_size": 0.0, "mean_absolute_difference_in_changes_between_members_as_percent_of_their_mean_size": 8.1}}}, {"quantity": "shift of the named atom's line from the free molecule's, in eV", "methods_and_checks": ["Plane-wave PAW DFT in VASP 6.6.1, as the difference of total energies with and without a core hole, corrected on a surface for the hole's periodic images. Each functional takes the same structure, which r²SCAN+rVV10 in our DFT code relaxed, mostly from a learned potential's proposal. Each element's binding energies are tied to one measured line, so the functionals' agreement on their size shows little, and it's their changes between members that test them. The runs have a frozen core, and on our test molecules r²SCAN's 2p shifts of Al, Si, P and S were on average 6 to 7% larger than all-electron PySCF's, by up to 0.6 eV, and some metals' were off by as large a share or more. A small shift whose initial- and final-state parts nearly cancel can be off by a larger one. A member with unlike atoms of an element gives the sort that its note names. Unless the quantity names an element, that atom can be of another element from one member to the next, as the one that binds comes first. Outside metals each face has its own zero, its vacuum level, so a change of binding energy between faces includes that of their potentials, and spectra wouldn't show it as it stands. Members can differ in their site and coverage, and their own records have the known errors."], "members": [{"member": "HCl", "note": "2p3/2 of Cl, bonded to Hf of the surface; counted from free HCl's Cl bonded to H; its sort is unchecked against measurements", "r²SCAN": -2.95, "HSE06": -2.94, "PBEsol": -2.93}, {"member": "Cl2", "note": "2p3/2 of Cl, bonded to Hf of the surface; counted from free Cl2's Cl bonded to Cl; its sort is unchecked against measurements", "r²SCAN": -3.85, "HSE06": -3.82, "PBEsol": -3.8}, {"member": "BCl3", "note": "1s of B in BCl2, bonded to 2 Cl, and to 2 O of the surface; counted from free BCl3's B bonded to 3 Cl; its sort is unchecked against measurements", "r²SCAN": -1.57, "HSE06": -1.58, "PBEsol": -1.58}], "agreement": {"margin": 0.1, "all methods": {"on_each_member's_sign": {"agree": 3, "disagree": 0}, "on_each_pair's_order": {"agree": 3, "disagree": 0}}, "HSE06 against r²SCAN": {"on_each_member's_sign": {"agree": 3, "disagree": 0}, "on_each_pair's_order": {"agree": 3, "disagree": 0}, "mean_difference": 0.01, "mean_absolute_difference_as_percent_of_the_mean_size": 0.6, "mean_absolute_difference_in_changes_between_members_as_percent_of_their_mean_size": 1.8}, "PBEsol against r²SCAN": {"on_each_member's_sign": {"agree": 3, "disagree": 0}, "on_each_pair's_order": {"agree": 3, "disagree": 0}, "mean_difference": 0.02, "mean_absolute_difference_as_percent_of_the_mean_size": 1.0, "mean_absolute_difference_in_changes_between_members_as_percent_of_their_mean_size": 2.6}}}, {"quantity": "shift from the substrate's own line, of a surface atom that the species has changed, in eV", "methods_and_checks": ["Plane-wave PAW DFT in VASP 6.6.1, as the difference of total energies with and without a core hole, corrected on a surface for the hole's periodic images. Each functional takes the same structure, which r²SCAN+rVV10 in our DFT code relaxed, mostly from a learned potential's proposal. Each element's binding energies are tied to one measured line, so the functionals' agreement on their size shows little, and it's their changes between members that test them. The runs have a frozen core, and on our test molecules r²SCAN's 2p shifts of Al, Si, P and S were on average 6 to 7% larger than all-electron PySCF's, by up to 0.6 eV, and some metals' were off by as large a share or more. A small shift whose initial- and final-state parts nearly cancel can be off by a larger one. A member with unlike atoms of an element gives the sort that its note names. Unless the quantity names an element, that atom can be of another element from one member to the next, as the one that binds comes first. Outside metals each face has its own zero, its vacuum level, so a change of binding energy between faces includes that of their potentials, and spectra wouldn't show it as it stands. Members can differ in their site and coverage, and their own records have the known errors."], "members": [{"member": "HCl", "note": "4f7/2 of surface Hf bonded to 4 O, and to Cl of the species; its sort is unchecked against measurements", "r²SCAN": -0.04, "HSE06": -0.04, "PBEsol": -0.01}, {"member": "Cl2", "note": "4f7/2 of surface Hf bonded to 4 O, and to Cl of the species; its sort is unchecked against measurements", "r²SCAN": -0.05, "HSE06": -0.05, "PBEsol": -0.03}, {"member": "BCl3", "note": "4f7/2 of surface Hf bonded to 5 O, and to Cl of the species; the mean of 1 at -0.12 and 2 at 0.28 in r²SCAN; its sort is unchecked against measurements", "r²SCAN": 0.15, "HSE06": 0.16, "PBEsol": 0.16}], "agreement": {"margin": 0.1, "all methods": {"on_each_member's_sign": {"agree": 1, "disagree": 0, "too_close_to_tell": 2}, "on_each_pair's_order": {"agree": 2, "disagree": 0, "too_close_to_tell": 1}}, "HSE06 against r²SCAN": {"on_each_member's_sign": {"agree": 1, "disagree": 0, "too_close_to_tell": 2}, "on_each_pair's_order": {"agree": 2, "disagree": 0, "too_close_to_tell": 1}, "mean_difference": 0.00333, "mean_absolute_difference_as_percent_of_the_mean_size": null, "mean_absolute_difference_in_changes_between_members_as_percent_of_their_mean_size": 5.0}, "PBEsol against r²SCAN": {"on_each_member's_sign": {"agree": 1, "disagree": 0, "too_close_to_tell": 2}, "on_each_pair's_order": {"agree": 2, "disagree": 0, "too_close_to_tell": 1}, "mean_difference": 0.02, "mean_absolute_difference_as_percent_of_the_mean_size": null, "mean_absolute_difference_in_changes_between_members_as_percent_of_their_mean_size": 10.0}}}]}